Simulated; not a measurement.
{"formula": "KGeON", "space_group": "Pca2_1", "property": "band gap", "method": {"name": "HSE06, without phonons or spin–orbit coupling, but for the values that name the coupling", "program": "dft"}, "values": {"band_gap_eV": 4.47, "gap_type": "direct", "valence_top_at": "Γ", "conduction_bottom_at": "Γ", "least_direct_gap_eV": 4.47, "band_gap_with_spin_orbit_eV": 4.47}, "structure": {"cell": {"a": 5.744, "b": 8.073, "c": 5.23}, "sites": [["K", "4a", 0.0461, 0.1372, 0], ["Ge", "4a", 0.091, 0.5949, 0.0302], ["O", "4a", 0.0295, 0.8044, 0.9964], ["N", "4a", 0.127, 0.5413, 0.3748]], "relaxed_in": "r²SCAN", "starting_structure": "a calculated one from the Materials Project"}, "ground_state": {"method": "r²SCAN", "program": "dft", "energy_above_hull_meV_per_atom": 0, "band_gap_eV": 3.48, "magnetic_order": "none"}, "notes_on_the_results": {"notes": ["Spin–orbit coupling doesn't change the gap in r²SCAN on this structure, and so is taken not to change HSE06's."], "on_the_method": {"known_error": "In our tests on crystals other than halides to which it gave 4 to 6 eV, HSE06 missed 14 measured band gaps by 0.4 eV on average, nearly always too narrow, and 28 edges of absorption by as much, either way."}}, "run_times": {"this_property": ["HSE06 single point with band energies (16 atoms, 24 k-points, bands at 4 k-points): 20 s on 16 vCPUs (Intel Xeon).", "r²SCAN+SOC single point with band energies (16 atoms, 36 k-points, with a search for the band edges over many further k-points): 41 s on 16 vCPUs (AMD EPYC).", "Together these used 16 vCPU-minutes.", "Of these, the runs added for a study of the band edges with spin–orbit coupling (methods run: r²SCAN+SOC) used 11 vCPU-minutes.", "A calculation may also rest on runs that weren't added for it."]}}